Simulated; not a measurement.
{"formula": "BaMgF4", "space_group": "Cmc2_1", "property": "relaxed structure and ground state", "method": {"name": "r²SCAN", "program": "dft", "in_general": "The crystal is relaxed with density functional theory in a plane-wave PAW code, using r²SCAN, a meta-GGA functional, with spin. DFT starts from a learned potential's guess (PET-MAD or PET-OMat) where that lies near the starting structure, and from the starting structure too where the guess goes far. A few collinear magnetic orders are tried wherever a moment survives, and the relaxation keeps the starting symmetry unless such an order lowers it. All this is at 0 K, for perfectly ordered crystals, without zero-point energy, spin–orbit coupling, a Hubbard U or long-range dispersion forces."}, "structure": {"cell": {"a": 4.126, "b": 14.478, "c": 5.817}, "sites": [["Ba", "4a", 0, 0.1479, 0], ["Mg", "4a", 0, 0.4141, 0.0365], ["F", "4a", 0, 0.079, 0.5452], ["F", "4a", 0, 0.3039, 0.2337], ["F", "4a", 0, 0.333, 0.7719], ["F", "4a", 0, 0.4754, 0.3462]], "relaxed_in": "r²SCAN", "starting_structure": "a measured one from the Crystallography Open Database", "before_relaxation": {"space_group": "Cmc2_1", "cell": {"a": 4.127, "b": 14.515, "c": 5.82}, "sites": [["Ba", "4a", 0, 0.1483, 0], ["Mg", "4a", 0, 0.4145, 0.0342], ["F", "4a", 0, 0.0789, 0.5434], ["F", "4a", 0, 0.3045, 0.2297], ["F", "4a", 0, 0.3347, 0.7692], ["F", "4a", 0, 0.4755, 0.345]]}}, "values": {"volume_Å3_per_atom": 14.48, "density_g_per_cm3": 4.54, "formation_energy_eV_per_atom": -4.017, "cohesive_energy_eV_per_atom": 5.23, "band_gap_eV": 8.0, "least_direct_gap_eV": 8.03, "magnetic_order": "none"}, "measured": ["Measured at 250 K: a = 4.127 Å, b = 14.515 Å and c = 5.820 Å (Posse et al., Acta Crystallographica B, 2009; COD 2104451). The relaxed volume is 0.3% smaller. In the measured cell, the relaxed fractional coordinates put every atom within 0.03 Å of its measured place."], "notes_on_the_results": {"notes": ["Relaxed BaMgF₄: space group Cmc2_1, 12 atoms in the primitive cell, 14.48 Å³ per atom, 4.54 g/cm³", "Neighbours: Ba has 11 F at 2.61 to 3.32 Å [2 more F at 3.81 Å]. Mg has 6 F at 1.94 to 2.07 Å [MgF₆ octahedron, angles 81 to 98°]. F1 has 2 Mg at 2.07 Å (174° apart) and 3 Ba (1 at 2.83, 1 at 3.30 and 1 at 3.32 Å). F2 has 1 Mg at 1.97 Å and 3 Ba (1 at 2.64 and 2 at 2.67 Å). F3 has 1 Mg at 1.94 Å and 3 Ba (2 at 2.61 and 1 at 2.99 Å). F4 has 2 Mg at 1.95 and 2.01 Å (151° apart) and 2 Ba at 2.87 Å. The shortest Ba–Mg distance is 3.51 Å and Mg–Mg 3.83 Å.", "Formation energy: −4.017 eV per atom, from bcc Ba (space group Im-3m), hcp Mg (space group P6_3/mmc) and F₂ molecules.", "Magnetism: no moments survive from a start with parallel spins.", "Band gap (r²SCAN): 8.00 eV, indirect, from a point near k = (0.46, 0.02, 0) to Γ. The least direct gap is 8.03 eV, at Γ. Here k is in the reciprocal axes of the conventional cell."]}, "run_times": {"this_calculation": ["r²SCAN single point, 2 runs (12 atoms): 14 s (216 k-points) and 18 s (48 k-points, spin-polarised) on 4 vCPUs (AMD EPYC).", "r²SCAN relaxation (12 atoms, 48 k-points, 8 steps): 29 s on 4 vCPUs (AMD EPYC).", "r²SCAN single point with band energies, 3 runs (12 atoms, 48 k-points): from 6 s (bands at 11 k-points) to 17 s (bands at 83 k-points) on 4 vCPUs (AMD EPYC), summing to 31 s.", "Together these used 6.1 vCPU-minutes."]}}